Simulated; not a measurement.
{"material": "amorphous Ge₅₀Pb₃₆Al₁₄ oxide", "family": "optical oxide films and glasses", "design": {"base": "Ge", "second": "Al", "second_percent": 14, "third": "Pb", "third_percent": 36, "fourth": null, "fourth_percent": 0}, "nominal_atomic_percent": {"Al": 5.45, "Ge": 19.46, "O": 61.09, "Pb": 14.01}, "method": "One cell of this glass, which learned potentials quenched from the melt and DFT then relaxed. One cell's values scatter about the glass's. Springs kept the hot anions from pairing. So fast a quench leaves more disorder than a real glass has, and the composition may really crystallise or unmix. VASP then calculated the cells in r²SCAN+rVV10 at one k-point, without spin. A cell counts as relaxed if no force is over 0.15 eV/Å. A learned potential proposes how the ions follow a strain or a field, and directions in which it slides are pinned. That can leave one cell's modulus a fifth too high. The moduli are Voigt's averages, an upper bound. Neighbours are counted within 1.32 times the cation's usual distance to its three nearest anions, and their means are over the cations. The mean bond length averages each kind of bond's median. The formation energy is from the elements' crystals and molecules, whose runs had their own cutoff and k-meshes, with no correction. The electrons' responses are plain r²SCAN's. The spectrum is of independent electrons on a finer mesh, with the empty bands raised by HSE06's shift. Tauc's line is fitted where α is 30,000 to 200,000 per cm, and no gap is given where it ends well below the cells' lowest transitions. The index is at 633 nm, from ε∞ in a finite field, with that spectrum's dispersion.", "check_against_measurements": {"summary": "Against measurements on dense films and bulk glasses of oxides and oxynitrides, this method's mean error, and its root-mean-square error in a change, were: density 1% low and 5% (45 cases); Young's modulus 18% low and 21% (29 cases); index 1% high and 3% (34 cases); dielectric constant κ 3% low and 37% (76 cases); Tauc gap 13% low and 23% (31 cases, and 1 with no value). Over amorphous materials of all sorts, they were 1% high and 2% for 50 bond lengths, and 1% high and 13% for 53 coordination numbers. No formation energy or thermal conductivity was compared.", "properties": {"density": {"bar": "met", "least_change_taken_as_resolved": "12%"}, "Young's modulus": {"bar": "missed, with an error in a change of 21% (23% among films), against a bar of 11% and 64% for predicting no change", "least_change_taken_as_resolved": "26%"}, "refractive index": {"bar": "missed, with an error in a change of 4.1% among films, against a bar of 3.5% and 19% for predicting no change", "least_change_taken_as_resolved": "7%"}, "dielectric constant κ": {"bar": "missed, with an error in a change of 37% (45% among films), against a bar of 15% and 90% for predicting no change", "least_change_taken_as_resolved": "57%"}, "Tauc gap": {"bar": "missed, with an error in a change of 23%, against a bar of 9% and 39% for predicting no change", "least_change_taken_as_resolved": "26%"}, "mean bond length": {"bar": "missed, with an error in a change of 2.7% among films, against a bar of 2% and 22% for predicting no change", "least_change_taken_as_resolved": "4%"}, "mean coordination number": {"bar": "missed, with an error in a change of 13% (15% among films), against a bar of 10% and 69% for predicting no change", "least_change_taken_as_resolved": "17%"}}}, "atoms_in_the_cell": {"Al": 6, "Ge": 19, "O": 61, "Pb": 14}, "density_g_per_cm3": 5.954, "youngs_modulus_gpa": 57.103, "mean_coordination": 4.923, "mean_bond_length_angstrom": 2.133, "formation_energy_ev_per_atom": -1.879, "bulk_modulus_gpa": 44.786, "shear_modulus_gpa": 22.176, "failures": [], "structure_from_the_learned_potential": {"cubic_cell_side_angstrom": 11.565, "positions_angstrom": {"Al": [[5.984, 2.801, 10.093], [1.681, 0.213, 0.503], [10.032, 7.964, 2.741], [5.89, 5.94, 10.325], [3.861, 10.3, 10.558], [5.503, 4.732, 1.819]], "Ge": [[0.282, 2.893, 11.223], [4.112, 9.135, 4.03], [10.697, 5.345, 6.589], [3.764, 8.191, 6.953], [7.664, 8.091, 10.006], [8.329, 9.889, 1.021], [6.005, 1.399, 7.233], [10.88, 2.612, 7.972], [5.215, 6.344, 4.806], [3.045, 7.128, 9.823], [10.025, 8.029, 7.936], [5.941, 10.018, 8.164], [1.267, 9.415, 2.853], [3.384, 2.613, 0.397], [7.288, 2.284, 1.435], [0.781, 3.175, 5.266], [5.536, 11.062, 1.885], [8.468, 7.21, 5.366], [1.034, 9.831, 8.062]], "O": [[2.89, 8.662, 2.868], [10.952, 2.954, 9.69], [5.479, 8.65, 7.204], [0.202, 8.047, 2.955], [0.387, 9.966, 9.645], [1.382, 11.333, 7.243], [7.259, 2.639, 11.302], [6.679, 1.743, 8.843], [7.388, 9.728, 9.133], [8.651, 11.438, 0.349], [4.713, 10.725, 3.412], [4.083, 6.101, 10.825], [11.079, 4.033, 0.692], [6.01, 1.159, 1.949], [6.95, 6.365, 5.372], [4.462, 2.157, 10.646], [6.52, 11.264, 7.007], [0.857, 2.799, 7.16], [4.665, 10.74, 9.071], [10.606, 6.383, 7.975], [5.848, 4.399, 9.391], [5.079, 4.768, 5.867], [5.864, 7.824, 10.213], [11.262, 9.008, 7.173], [2.475, 8.844, 7.991], [2.005, 3.21, 10.968], [9.846, 6.367, 2.052], [8.953, 0.515, 4.243], [6.8, 2.456, 6.106], [2.798, 1.284, 1.373], [4.306, 1.676, 7.1], [2.566, 11.434, 10.609], [0.992, 10.499, 4.163], [9.635, 5.912, 5.308], [9.752, 9.505, 1.93], [7.017, 10.113, 2.225], [8.917, 2.211, 2.019], [1.181, 10.292, 1.319], [7.73, 6.306, 9.822], [9.504, 8.371, 9.56], [6.781, 3.665, 2.404], [5.444, 8.024, 4.027], [2.497, 3.444, 4.985], [4.921, 5.456, 3.317], [9.899, 3.854, 7.132], [0.221, 1.206, 0.186], [3.496, 9.522, 5.617], [1.358, 6.825, 9.912], [11.107, 3.648, 4.043], [4.902, 10.41, 0.435], [3.823, 6.824, 8.243], [10.038, 1.13, 7.7], [4.1, 3.782, 1.428], [0.463, 1.422, 4.955], [8.871, 8.293, 4.078], [6.282, 5.641, 0.537], [8.613, 8.139, 6.859], [3.691, 6.891, 5.684], [0.705, 5.072, 5.936], [3.254, 8.657, 10.758], [7.941, 8.427, 0.18]], "Pb": [[10.702, 11.37, 5.807], [4.67, 3.042, 4.381], [4.868, 7.8, 0.786], [8.639, 0.38, 9.573], [8.819, 2.866, 4.289], [2.478, 0.303, 5.197], [0.203, 8.333, 11.071], [0.278, 5.23, 2.504], [7.529, 10.417, 4.613], [2.975, 4.819, 7.007], [2.689, 1.392, 8.788], [8.77, 5.216, 0.32], [10.408, 0.49, 2.187], [7.002, 4.554, 7.266]]}}, "structure_relaxed_by_dft": {"cubic_cell_side_angstrom": 11.476, "positions_angstrom": {"Al": [[5.958, 2.773, 9.995], [1.598, 0.178, 0.413], [9.857, 8.022, 2.606], [5.82, 5.919, 10.231], [3.816, 10.189, 10.47], [5.59, 4.588, 1.776]], "Ge": [[0.264, 2.891, 11.131], [4.046, 9.003, 4.037], [10.637, 5.316, 6.435], [3.733, 8.077, 6.934], [7.61, 8.067, 9.951], [8.156, 9.992, 1.082], [5.97, 1.381, 7.099], [10.784, 2.644, 7.903], [5.221, 6.244, 4.793], [2.959, 7.057, 9.776], [9.995, 7.954, 7.878], [5.912, 9.915, 8.093], [1.237, 9.33, 2.821], [3.362, 2.568, 0.418], [7.392, 1.961, 1.295], [0.776, 3.14, 5.185], [5.395, 10.982, 1.92], [8.43, 7.21, 5.278], [1.073, 9.759, 8.116]], "O": [[2.82, 8.497, 2.883], [10.838, 3.092, 9.6], [5.461, 8.518, 7.161], [0.104, 8.016, 2.893], [0.324, 9.913, 9.655], [1.367, 11.269, 7.269], [7.308, 2.546, 11.106], [6.632, 1.744, 8.709], [7.386, 9.663, 9.026], [7.948, 0.101, 0.404], [4.538, 10.636, 3.433], [4.02, 6.026, 10.758], [11.014, 4.021, 0.731], [5.929, 1.155, 2.015], [6.947, 6.314, 5.403], [4.466, 2.106, 10.595], [6.445, 11.146, 6.901], [0.859, 2.784, 7.096], [4.67, 10.668, 9.022], [10.492, 6.276, 7.87], [5.783, 4.368, 9.303], [5.089, 4.686, 5.852], [5.803, 7.817, 10.202], [11.315, 8.857, 7.154], [2.558, 8.833, 8.063], [2.003, 3.2, 10.882], [9.691, 6.398, 1.956], [9.001, 0.576, 4.279], [6.806, 2.387, 5.957], [2.704, 1.232, 1.345], [4.271, 1.698, 6.973], [2.525, 11.337, 10.453], [0.96, 10.426, 4.126], [9.657, 5.963, 5.125], [9.646, 9.676, 1.92], [6.842, 9.974, 2.298], [8.991, 2.066, 1.99], [1.173, 10.182, 1.277], [7.629, 6.292, 9.675], [9.477, 8.273, 9.504], [6.911, 3.505, 2.19], [5.417, 7.932, 4.018], [2.504, 3.318, 4.901], [5.075, 5.324, 3.297], [9.818, 3.814, 6.936], [0.161, 1.182, 0.083], [3.424, 9.4, 5.628], [1.261, 6.769, 9.809], [11.045, 3.545, 3.892], [4.796, 10.317, 0.463], [3.762, 6.715, 8.197], [9.932, 1.155, 7.706], [4.109, 3.703, 1.475], [0.399, 1.373, 4.949], [8.717, 8.305, 3.966], [6.251, 5.589, 0.505], [8.627, 8.166, 6.752], [3.661, 6.785, 5.631], [0.736, 5.015, 5.787], [3.182, 8.568, 10.733], [7.959, 8.52, 0.175]], "Pb": [[10.581, 11.242, 5.946], [4.68, 2.956, 4.292], [4.795, 7.696, 0.853], [8.528, 0.493, 9.589], [8.643, 2.952, 4.141], [2.483, 0.285, 5.216], [0.088, 8.231, 11.036], [0.254, 5.295, 2.505], [7.496, 10.41, 4.591], [3.018, 4.697, 6.975], [2.682, 1.433, 8.72], [8.712, 5.089, 0.303], [10.759, 0.753, 2.653], [7.029, 4.507, 7.246]]}}, "run_times": ["melt and quench on the learned potential PET-MAD-S 1.6 (with VASP's single points, to correct its pressure), 6 runs (98 to 103 atoms): 6,517 to 15,951 s each on 4 vCPUs (AMD EPYC).", "r²SCAN+rVV10 relaxation in VASP, 6 runs (98 to 103 atoms): 1,005 to 1,783 s each on 16 vCPUs (AMD EPYC, Intel Xeon).", "r²SCAN response to a field in VASP, 3 runs (98 to 103 atoms): 1,963 to 3,987 s each on 16 vCPUs (AMD EPYC, Intel Xeon).", "r²SCAN response to a field in VASP (again, by damped steps, as the Born charges had missed their sum rule), 3 runs (98 to 103 atoms): 3,529 to 5,117 s each on 16 vCPUs (AMD EPYC).", "r²SCAN+rVV10 force constants in VASP, 3 runs (98 to 103 atoms): 1,251 to 1,649 s each on 16 vCPUs (AMD EPYC).", "r²SCAN+rVV10 elastic constants in VASP, 6 runs (98 to 103 atoms): 1,840 to 2,846 s each on 16 vCPUs (AMD EPYC, Intel Xeon).", "HSE06 levels in VASP, 4 runs (98 to 103 atoms): 379 to 516 s each on 16 vCPUs (AMD EPYC, Intel Xeon).", "r²SCAN optical spectrum in VASP, 4 runs (98 to 103 atoms): 1,086 to 1,592 s each on 16 vCPUs (AMD EPYC, Intel Xeon).", "r²SCAN response to a field in VASP, with no result: 11,146 s on 16 vCPUs (AMD EPYC)."]}